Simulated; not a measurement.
{"material": "amorphous P₀.₈Mg₀.₂O₂.₂ on monolayer MoS₂", "family": "amorphous insulators on monolayer channels", "design": {"channel": "MoS2", "host": "P", "guest": "Mg", "share": 0.2, "nitrogen": 0}, "what": "one periodic stack of amorphous P₀.₈Mg₀.₂O₂.₂ and monolayer MoS₂, with two interfaces", "formula": "Mg8Mo12H8O92P32S24", "method": "A stack is periodic, with one perfect trigonal prismatic sheet of 12 formula units between the two faces of a film of the insulator. The film was melted and quenched alone by the learned potential PET-MAD, with every mass set to 25 u, and four hydrogens on each face, which extra anions balance (two H₂O in an oxide). Restraints kept it within 21 Å, the anions apart, and each hydrogen on an anion near its face. That potential, with D3's dispersion, laid the sheet on the film and set the stack's height. Then r²SCAN+rVV10 relaxed its atoms for up to about eight steps at Γ, and r²SCAN at one other k-point lined up the sheet and the film's middle by the potentials at their atoms. The insulator's edges are medians over 5 cells of the glass alone, which PET-MAD quenched and r²SCAN relaxed. They are from PBE0 with 1/ε∞ of exact exchange, in one snapshot of PET-MAD's zero-point and 300 K vibrations. The sheet is cut from the 2H crystal, as r²SCAN+rVV10 relaxes that. Its edges are the free sheet's in HSE06, each moved as spin–orbit coupling moves r²SCAN's. The code is our DFT code, but for the crystal, the spin–orbit shifts and the glass's ε∞, which are VASP's.", "check_against_measurements": {"summary": "This method failed its check, against 20 barriers for holes by photoemission on MoS₂ and WS₂ of one or more layers. A change of insulator was 1.31 eV off (root mean square), where 0.5 was allowed and predicting no change gives 1.28. The values were 1.0 eV off, and the worst, one each of TiO₂ and ZnO, 2.5 eV. Three changes of channel on silica were 0.95 eV off, against 0.57. Six conduction edges by internal photoemission were from 0.4 eV too low to 1.4 eV too high. These figures are from before hydrogen was tethered to the anions in the melt. The channel's gap, which the barrier for electrons subtracts, is unchecked, as are the density, the permittivity and the bonds.", "properties": {}}, "caveats": ["The barriers rest on the dipoles of the film's faces, which the potential and the assumed amount of hydrogen set, and the standard errors leave that out. The potential feels no long-range field, and nothing keeps a film unpolarised. So a stack's barriers are for the film's middle, between faces whose own can differ by 2 eV. An insulator that is grown on a sheet may meet it quite differently, and its screening of the sheet's gap isn't included.", "A stack has a gap if r²SCAN gives it over 0.3 eV at its one k-point. The others are averaged in, and the mean is unsound if they are the majority.", "By our own rule, a cell is partly crystallised if its cations' strongest Bragg peak is over half a perfect crystal's. Glassy ones have 0.15 to 0.4 of it, and some lie between.", "The hybrid's gaps of these glasses can miss those of real films by about 2 eV either way. Silica's is 9.9 eV against a measured 8.9 (Afanas'ev and Stesmans, 2000).", "The quick quench leaves defects in some films, such as molecules of water, or silicon with under four anions."], "this_stack": {"electron_barrier_ev": 2.859, "hole_barrier_ev": 4.23, "r2scan_gap_at_one_k_point_ev": 2.11}, "mean_of_all_stacks": {"electron_barrier_ev": 2.869, "hole_barrier_ev": 4.214, "percent_with_a_gap": 75.0}, "partly_crystallised": false, "strongest_bragg_peak_of_the_cations": 0.169, "closest_pair_across_without_hydrogen": {"atoms": "S–O", "angstrom": 2.91}, "hydrogens_on_no_anion": 0, "oxygens_with_two_or_more_hydrogens": 1, "quench_ps": 14.1, "structure_from_learned_potential": {"lattice_angstrom": [[11.0, 0.0, 0.0], [-5.5, 9.526, 0.0], [0.0, 0.0, 28.549]], "sites_fractional": [["Mo", 0.1503, 0.669, 0.0472], ["S", 0.8154, 0.3326, 0.9948], ["S", 0.8173, 0.3363, 0.1027], ["Mo", 0.3156, 0.0017, 0.0473], ["S", 0.983, 0.668, 0.9928], ["S", 0.9839, 0.6696, 0.1017], ["Mo", 0.1505, 0.168, 0.0472], ["S", 0.8167, 0.8364, 0.9925], ["S", 0.8162, 0.8341, 0.1013], ["Mo", 0.3167, 0.5014, 0.0474], ["S", 0.9837, 0.1689, 0.9932], ["S", 0.9848, 0.1685, 0.1022], ["Mo", 0.4833, 0.8356, 0.0471], ["S", 0.1496, 0.5013, 0.9932], ["S", 0.1508, 0.5037, 0.1018], ["Mo", 0.4829, 0.335, 0.0471], ["S", 0.1506, 0.0026, 0.9925], ["S", 0.1498, 0.0021, 0.1017], ["Mo", 0.6498, 0.6685, 0.0467], ["S", 0.3165, 0.3349, 0.9927], ["S", 0.3168, 0.3348, 0.1017], ["Mo", 0.8172, 0.0021, 0.0476], ["S", 0.4824, 0.6678, 0.9927], ["S", 0.4838, 0.67, 0.1011], ["Mo", 0.6488, 0.1681, 0.0488], ["S", 0.3169, 0.8359, 0.9926], ["S", 0.3166, 0.8357, 0.1017], ["Mo", 0.8167, 0.5017, 0.0476], ["S", 0.4833, 0.1677, 0.9933], ["S", 0.4808, 0.1689, 0.1021], ["Mo", 0.9839, 0.8359, 0.0469], ["S", 0.6505, 0.5015, 0.9926], ["S", 0.65, 0.5025, 0.1014], ["Mo", 0.9839, 0.3348, 0.0481], ["S", 0.651, 0.0047, 0.9938], ["S", 0.6498, 0.0007, 0.1025], ["O", 0.1324, 0.34, 0.3452], ["O", 0.3507, 0.3497, 0.7088], ["P", 0.5488, 0.6666, 0.2275], ["P", 0.0817, 0.9198, 0.8554], ["O", 0.928, 0.2036, 0.4009], ["P", 0.4245, 0.4869, 0.309], ["Mg", 0.0922, 0.6848, 0.4258], ["O", 0.9373, 0.9628, 0.2018], ["O", 0.3673, 0.5197, 0.8388], ["Mg", 0.2488, 0.2495, 0.4518], ["O", 0.7263, 0.0271, 0.8433], ["O", 0.4686, 0.9185, 0.8545], ["O", 0.3229, 0.0693, 0.2682], ["O", 0.714, 0.7564, 0.2206], ["O", 0.8142, 0.9138, 0.3707], ["P", 0.5683, 0.3288, 0.3221], ["O", 0.1533, 0.1829, 0.2228], ["P", 0.8367, 0.5564, 0.6309], ["O", 0.6902, 0.4051, 0.5063], ["O", 0.5073, 0.1585, 0.6157], ["P", 0.3103, 0.8156, 0.8505], ["P", 0.2227, 0.6414, 0.7665], ["O", 0.0688, 0.3345, 0.2638], ["P", 0.6515, 0.2297, 0.6354], ["O", 0.5774, 0.6645, 0.676], ["O", 0.7458, 0.9956, 0.2416], ["O", 0.3169, 0.8307, 0.5186], ["O", 0.2376, 0.4411, 0.2014], ["P", 0.5517, 0.0747, 0.7157], ["O", 0.649, 0.2358, 0.6905], ["O", 0.0417, 0.8494, 0.8099], ["P", 0.9891, 0.5851, 0.5416], ["P", 0.6634, 0.7031, 0.6324], ["O", 0.6129, 0.0996, 0.7641], ["O", 0.2792, 0.4161, 0.4171], ["O", 0.3395, 0.6385, 0.7431], ["O", 0.688, 0.1784, 0.516], ["O", 0.1321, 0.6157, 0.5616], ["P", 0.2241, 0.4684, 0.3799], ["O", 0.3608, 0.5506, 0.3416], ["O", 0.6513, 0.4837, 0.428], ["P", 0.5799, 0.4413, 0.4806], ["O", 0.0013, 0.6518, 0.4956], ["O", 0.4836, 0.7564, 0.2308], ["O", 0.3164, 0.3744, 0.2758], ["O", 0.9164, 0.6248, 0.5827], ["O", 0.2581, 0.9498, 0.3487], ["O", 0.9205, 0.319, 0.4771], ["O", 0.6039, 0.8446, 0.9093], ["O", 0.4385, 0.713, 0.4791], ["P", 0.2914, 0.7593, 0.5698], ["O", 0.4605, 0.9633, 0.3054], ["O", 0.5799, 0.9792, 0.685], ["O", 0.8225, 0.3472, 0.8257], ["O", 0.887, 0.4211, 0.5395], ["P", 0.3905, 0.8164, 0.4727], ["O", 0.2303, 0.1066, 0.4081], ["P", 0.3747, 0.0337, 0.3107], ["O", 0.9414, 0.5574, 0.6669], ["P", 0.6074, 0.8945, 0.8616], ["O", 0.2807, 0.8612, 0.6003], ["O", 0.2266, 0.868, 0.874], ["O", 0.4393, 0.3123, 0.4759], ["O", 0.8702, 0.8874, 0.2858], ["O", 0.6417, 0.9296, 0.5395], ["O", 0.8059, 0.5479, 0.8675], ["Mg", 0.7896, 0.1754, 0.7948], ["O", 0.7837, 0.6516, 0.6472], ["O", 0.9424, 0.1221, 0.3114], ["O", 0.1006, 0.2673, 0.6821], ["O", 0.1199, 0.1292, 0.7369], ["O", 0.1935, 0.6189, 0.6568], ["O", 0.4929, 0.5449, 0.1956], ["O", 0.7505, 0.8576, 0.6232], ["P", 0.997, 0.1633, 0.7231], ["P", 0.1534, 0.9744, 0.3809], ["P", 0.5374, 0.6138, 0.8263], ["O", 0.2753, 0.7811, 0.7969], ["O", 0.9012, 0.5472, 0.4043], ["O", 0.2299, 0.1312, 0.6568], ["O", 0.4873, 0.414, 0.3389], ["O", 0.5314, 0.9731, 0.4681], ["P", 0.1103, 0.6708, 0.6799], ["P", 0.785, 0.3298, 0.4949], ["O", 0.8933, 0.3281, 0.3205], ["P", 0.8185, 0.9129, 0.237], ["O", 0.2979, 0.8065, 0.4333], ["O", 0.9372, 0.4519, 0.9034], ["O", 0.5497, 0.5709, 0.7784], ["O", 0.5907, 0.5703, 0.4994], ["P", 0.9953, 0.2836, 0.3147], ["O", 0.8707, 0.045, 0.7014], ["O", 0.6111, 0.594, 0.8662], ["P", 0.2321, 0.519, 0.8522], ["O", 0.5217, 0.0874, 0.2114], ["Mg", 0.551, 0.9516, 0.2489], ["O", 0.1538, 0.5221, 0.8054], ["Mg", 0.5336, 0.6925, 0.5377], ["O", 0.6697, 0.3047, 0.8971], ["Mg", 0.7431, 0.0138, 0.65], ["Mg", 0.3061, 0.0009, 0.6515], ["O", 0.4017, 0.0401, 0.7125], ["P", 0.936, 0.1957, 0.4518], ["O", 0.7923, 0.0582, 0.4702], ["O", 0.0994, 0.6266, 0.7371], ["P", 0.2199, 0.2222, 0.6932], ["P", 0.6633, 0.0261, 0.5009], ["O", 0.6038, 0.3506, 0.2728], ["O", 0.4712, 0.1789, 0.3414], ["O", 0.1305, 0.8137, 0.6781], ["P", 0.1881, 0.3241, 0.2373], ["O", 0.1626, 0.5578, 0.3881], ["O", 0.0581, 0.1947, 0.4746], ["O", 0.2814, 0.6717, 0.8737], ["O", 0.7284, 0.3086, 0.4376], ["O", 0.5947, 0.6189, 0.5893], ["O", 0.9677, 0.236, 0.7622], ["O", 0.5618, 0.77, 0.8235], ["O", 0.7224, 0.4045, 0.6223], ["O", 0.6959, 0.388, 0.3565], ["O", 0.757, 0.1897, 0.6193], ["O", 0.9789, 0.8288, 0.8964], ["O", 0.0618, 0.8391, 0.4043], ["O", 0.1374, 0.4054, 0.8829], ["Mg", 0.4467, 0.5479, 0.7203], ["O", 0.159, 0.0682, 0.868], ["P", 0.8097, 0.4103, 0.8702], ["P", 0.9154, 0.9781, 0.3335], ["O", 0.0681, 0.0049, 0.3403], ["O", 0.5443, 0.6074, 0.2818], ["O", 0.3853, 0.7012, 0.5766], ["P", 0.754, 0.4384, 0.4073], ["H", 0.4425, 0.0928, 0.2264], ["H", 0.343, 0.4831, 0.1924], ["H", 0.5949, 0.1837, 0.2073], ["H", 0.0295, 0.0547, 0.2095], ["H", 0.7144, 0.5541, 0.8646], ["H", 0.0019, 0.416, 0.8956], ["H", 0.9202, 0.7315, 0.8865], ["H", 0.6334, 0.2082, 0.8878]]}, "structure_after_r2scan": {"lattice_angstrom": [[11.0, 0.0, 0.0], [-5.5, 9.526, 0.0], [0.0, 0.0, 28.549]], "sites_fractional": [["Mo", 0.088, 0.6453, 0.0491], ["S", 0.7537, 0.3097, 0.9958], ["S", 0.7551, 0.3127, 0.1048], ["Mo", 0.2551, 0.9786, 0.0485], ["S", 0.9213, 0.645, 0.9943], ["S", 0.9219, 0.6459, 0.1039], ["Mo", 0.0888, 0.1453, 0.0486], ["S", 0.7563, 0.8127, 0.994], ["S", 0.7538, 0.8105, 0.1032], ["Mo", 0.2552, 0.4788, 0.0488], ["S", 0.9213, 0.1458, 0.9942], ["S", 0.9225, 0.1445, 0.1039], ["Mo", 0.4215, 0.8118, 0.0487], ["S", 0.0873, 0.478, 0.995], ["S", 0.0893, 0.4793, 0.1039], ["Mo", 0.4223, 0.3125, 0.0484], ["S", 0.0882, 0.9785, 0.9937], ["S", 0.0898, 0.9792, 0.103], ["Mo", 0.5885, 0.6451, 0.0482], ["S", 0.2551, 0.3123, 0.9937], ["S", 0.2558, 0.3121, 0.1031], ["Mo", 0.7553, 0.9784, 0.049], ["S", 0.4215, 0.6455, 0.9935], ["S", 0.4221, 0.6458, 0.1029], ["Mo", 0.5878, 0.145, 0.0503], ["S", 0.2545, 0.8113, 0.9939], ["S", 0.2552, 0.8122, 0.1034], ["Mo", 0.7552, 0.4787, 0.0492], ["S", 0.4232, 0.1452, 0.9943], ["S", 0.4198, 0.1459, 0.1037], ["Mo", 0.9219, 0.8121, 0.0489], ["S", 0.5898, 0.4785, 0.9935], ["S", 0.5883, 0.479, 0.1031], ["Mo", 0.9216, 0.3115, 0.0498], ["S", 0.5886, 0.9809, 0.9951], ["S", 0.5882, 0.9766, 0.1042], ["O", 0.1375, 0.3265, 0.356], ["O", 0.3657, 0.3585, 0.7042], ["P", 0.5526, 0.6703, 0.2296], ["P", 0.0844, 0.897, 0.8452], ["O", 0.9258, 0.1583, 0.4078], ["P", 0.4296, 0.4889, 0.3123], ["Mg", 0.1287, 0.7001, 0.4266], ["O", 0.939, 0.9474, 0.1966], ["O", 0.3591, 0.5299, 0.8455], ["Mg", 0.2759, 0.255, 0.4546], ["O", 0.7517, 0.0185, 0.8336], ["O", 0.504, 0.9517, 0.854], ["O", 0.3569, 0.1083, 0.2669], ["O", 0.7193, 0.7503, 0.225], ["O", 0.8266, 0.8824, 0.3665], ["P", 0.5975, 0.3561, 0.3242], ["O", 0.1389, 0.1761, 0.2315], ["P", 0.8628, 0.5677, 0.6294], ["O", 0.7159, 0.4073, 0.5092], ["O", 0.5287, 0.1767, 0.6113], ["P", 0.3455, 0.8551, 0.8459], ["P", 0.2461, 0.6637, 0.7657], ["O", 0.0772, 0.3402, 0.275], ["P", 0.6722, 0.241, 0.6313], ["O", 0.6147, 0.6714, 0.6855], ["O", 0.7654, 0.9975, 0.2417], ["O", 0.341, 0.8265, 0.518], ["O", 0.2331, 0.4365, 0.2081], ["P", 0.5704, 0.0815, 0.7103], ["O", 0.6714, 0.2437, 0.6861], ["O", 0.0594, 0.8131, 0.8025], ["P", 0.0163, 0.5975, 0.5405], ["P", 0.6733, 0.6941, 0.6372], ["O", 0.6333, 0.1007, 0.758], ["O", 0.2988, 0.4253, 0.4239], ["O", 0.3484, 0.6353, 0.743], ["O", 0.7082, 0.1861, 0.5148], ["O", 0.1549, 0.6258, 0.5632], ["P", 0.234, 0.4652, 0.3862], ["O", 0.3601, 0.5462, 0.3456], ["O", 0.6865, 0.5078, 0.4348], ["P", 0.6087, 0.4489, 0.4859], ["O", 0.0325, 0.6666, 0.4947], ["O", 0.4985, 0.7695, 0.2309], ["O", 0.3223, 0.3724, 0.2803], ["O", 0.9369, 0.6335, 0.5797], ["O", 0.2926, 0.9744, 0.3449], ["O", 0.9405, 0.3064, 0.4784], ["O", 0.6342, 0.8709, 0.9082], ["O", 0.4772, 0.7147, 0.4854], ["P", 0.3149, 0.7657, 0.571], ["O", 0.4907, 0.9904, 0.2987], ["O", 0.5918, 0.9853, 0.6775], ["O", 0.8283, 0.3305, 0.8266], ["O", 0.9234, 0.4332, 0.5359], ["P", 0.4253, 0.8133, 0.4752], ["O", 0.265, 0.1327, 0.4034], ["P", 0.4092, 0.0635, 0.307], ["O", 0.9708, 0.5709, 0.664], ["P", 0.6309, 0.9068, 0.8594], ["O", 0.3086, 0.8772, 0.5972], ["O", 0.2675, 0.9233, 0.8627], ["O", 0.4692, 0.3219, 0.4771], ["O", 0.9044, 0.8993, 0.282], ["O", 0.6515, 0.9467, 0.552], ["O", 0.7798, 0.5246, 0.8516], ["Mg", 0.8099, 0.1752, 0.79], ["O", 0.8111, 0.6638, 0.6457], ["O", 0.9457, 0.1157, 0.3177], ["O", 0.1193, 0.2788, 0.6735], ["O", 0.1315, 0.1336, 0.7269], ["O", 0.227, 0.6475, 0.6563], ["O", 0.4898, 0.5452, 0.1996], ["O", 0.7415, 0.8409, 0.6183], ["P", 0.0109, 0.1708, 0.713], ["P", 0.1895, 0.9951, 0.379], ["P", 0.5294, 0.6128, 0.8332], ["O", 0.322, 0.8111, 0.7923], ["O", 0.9326, 0.5827, 0.4032], ["O", 0.253, 0.1483, 0.6485], ["O", 0.5017, 0.4252, 0.3424], ["O", 0.564, 0.971, 0.4719], ["P", 0.1377, 0.6946, 0.6781], ["P", 0.8142, 0.3359, 0.4947], ["O", 0.901, 0.3211, 0.3343], ["P", 0.8314, 0.9095, 0.2357], ["O", 0.3386, 0.7991, 0.4334], ["O", 0.898, 0.4443, 0.9058], ["O", 0.5398, 0.5594, 0.7867], ["O", 0.6184, 0.5724, 0.509], ["P", 0.0013, 0.2762, 0.3247], ["O", 0.8871, 0.0538, 0.6896], ["O", 0.6025, 0.5968, 0.8738], ["P", 0.2346, 0.5521, 0.8557], ["O", 0.5449, 0.1073, 0.207], ["Mg", 0.5748, 0.9703, 0.2417], ["O", 0.165, 0.5562, 0.8068], ["Mg", 0.5545, 0.6868, 0.5475], ["O", 0.64, 0.2899, 0.8875], ["Mg", 0.7489, 0.0124, 0.6402], ["Mg", 0.3288, 0.0181, 0.647], ["O", 0.4225, 0.0541, 0.708], ["P", 0.9529, 0.177, 0.4581], ["O", 0.8205, 0.0486, 0.4855], ["O", 0.1288, 0.6594, 0.735], ["P", 0.2376, 0.2341, 0.6857], ["P", 0.6855, 0.0309, 0.5092], ["O", 0.6394, 0.3925, 0.2759], ["O", 0.5094, 0.2012, 0.3402], ["O", 0.1472, 0.8323, 0.6723], ["P", 0.1858, 0.3211, 0.2444], ["O", 0.1667, 0.5497, 0.3937], ["O", 0.0839, 0.1882, 0.4781], ["O", 0.2992, 0.7115, 0.8729], ["O", 0.7771, 0.3411, 0.4382], ["O", 0.5864, 0.5904, 0.6001], ["O", 0.9812, 0.2419, 0.7522], ["O", 0.5562, 0.7688, 0.8262], ["O", 0.7491, 0.4169, 0.62], ["O", 0.7188, 0.4152, 0.3609], ["O", 0.7746, 0.1995, 0.6134], ["O", 0.0029, 0.8011, 0.8889], ["O", 0.1133, 0.8641, 0.4062], ["O", 0.1313, 0.4497, 0.8875], ["Mg", 0.4643, 0.5506, 0.7251], ["O", 0.1151, 0.0409, 0.8516], ["P", 0.7877, 0.3935, 0.8654], ["P", 0.9323, 0.9705, 0.3329], ["O", 0.0888, 0.01, 0.3406], ["O", 0.5417, 0.6152, 0.2852], ["O", 0.4041, 0.7036, 0.58], ["P", 0.7887, 0.4698, 0.4099], ["H", 0.4727, 0.1251, 0.2208], ["H", 0.3379, 0.4797, 0.1979], ["H", 0.5727, 0.1517, 0.1766], ["H", 0.0282, 0.0378, 0.2032], ["H", 0.6958, 0.5355, 0.8603], ["H", 0.9827, 0.4367, 0.8994], ["H", 0.9343, 0.7067, 0.8787], ["H", 0.6021, 0.1902, 0.882]]}, "definitions": "The barrier for holes is the channel's valence edge less the insulator's, and that for electrons is the insulator's conduction edge less the channel's. By our own rule, the glass's valence edge passes over one filled level for every 20 anions, which in oxides usually puts it 0.2 to 0.7 eV under the highest, and with nitrogen can put it further. Its conduction edge passes over up to as many empty levels that are spread over fewer than ten atoms.", "run_times": ["r²SCAN and HSE06 on the channel in our DFT code, 2 runs (3 to 12 atoms): 8 to 30 s each on 16 vCPUs (AMD EPYC, Intel Xeon).", "melt, quench and vibrations of the glass with PET-MAD, 6 runs (112 atoms): 2,535 to 2,893 s each on 4 vCPUs (AMD EPYC).", "r²SCAN relaxation of the glass in our DFT code, with no result: 626 s on 16 vCPUs (AMD EPYC).", "r²SCAN relaxation of the glass in our DFT code, 5 runs (112 atoms): 201 to 725 s each on 16 vCPUs (AMD EPYC).", "levels of the glass in our DFT code, once with HSE06 and twice with dielectric-dependent PBE0, 5 runs (112 atoms): 288 to 422 s each on 16 vCPUs (AMD EPYC).", "melt and quench of the film with PET-MAD, 16 runs (140 atoms): 1,125 to 2,765 s each on 4 vCPUs (AMD EPYC, Intel Xeon).", "relaxation of the sheet on the film with PET-MAD and D3, 16 runs (176 atoms): 482 to 892 s each on 4 vCPUs (AMD EPYC).", "r²SCAN+rVV10 relaxation of the stack in our DFT code, 16 runs (176 atoms): 70 to 193 s each on 16 vCPUs (AMD EPYC, Intel Xeon)."]}